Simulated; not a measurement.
{"formula": "Ba2CdZnO2Te2", "space_group": "P3m1", "property": "orbital make-up of the electronic states", "method": {"name": "r²SCAN+rVV10, with Löwdin's projections of the states", "program": "our DFT code", "known_error": "In our tests on 61 crystals, our DFT code and VASP agreed within 0.05 eV on a centre and 1 point on a share nine times in ten, but another choice of orbitals often changes a share by 10 to 60% of itself, and typically moves a centre by 0.1 eV, or by 0.3 for an early metal's d and 0.7 for a metal's p."}, "notes": ["Our DFT code projects the states on free atoms' orbitals, made orthogonal by Löwdin's method, and our own script averages over energy, so counts and shares are approximate.", "A shell's centre is the mean energy of the middle 80% of its filled states, over all its element's atoms, and its marks are the means around their 10% and 90% points. Its count includes its share of the bonds, so a formally empty shell has one too.", "What a shell has below the lowest energy that is counted, as in the 2s bands of N, O and F, is left out, so its count can be short.", "In our tests against measurement (in arXiv:1505.05245 and arXiv:2007.11150), r²SCAN put the d states of Zn and Cd 1.6 to 3.2 eV too high.", "The shares of the highest filled and the lowest empty state are means over any states that are degenerate with them. Those within 0.3 eV can differ, since a flatter band nearby can outweigh that state.", "The empty d shell of Ba is projected on for the shares, and not for the counts.", "The d shell of Ba is wide enough to take in part of the neighbours' states, so its weight in the filled states can be too high.", "These states are calculated without spin–orbit coupling, which would split Ba 5p and Te 5p.", "The remaining notes are on the crystal's structure and ground state.", "The gap of an oxide of Zn, Cd, In or tetravalent Sn in r²SCAN+rVV10 is often half the real one.", "With spin–orbit coupling a gap in r²SCAN+rVV10 is usually too narrow, so it needn't be nearer the real one than the gap without."], "caution": "Some of these results are doubtful; see the notes after them.", "structure": {"cell": {"a": 4.364, "c": 12.924}, "sites": [["Ba", "1a", 0, 0, 0], ["Ba", "1b", "1/3", "2/3", 0.4855], ["Cd", "1c", "2/3", "1/3", 0.6978], ["Zn", "1c", "2/3", "1/3", 0.1976], ["O", "1c", "2/3", "1/3", 0.0516], ["O", "1c", "2/3", "1/3", 0.5338], ["Te", "1a", 0, 0, 0.2763], ["Te", "1b", "1/3", "2/3", 0.792]], "relaxed_in": "r²SCAN+rVV10", "starting_structure": "a calculated one from the Open Quantum Materials Database"}, "values": {"filled_shells": {"Ba 5p": {"electrons_per_atom": 5.9, "centre_eV": -11.78, "lower_mark_eV": -12.2, "upper_mark_eV": -11.0}, "Cd 4d": {"electrons_per_atom": 9.9, "centre_eV": -8.04, "lower_mark_eV": -8.2, "upper_mark_eV": -7.7}, "Zn 3d": {"electrons_per_atom": 9.9, "centre_eV": -6.28, "lower_mark_eV": -6.4, "upper_mark_eV": -5.9}, "O 2p": {"electrons_per_atom": 5.4, "centre_eV": -1.87, "lower_mark_eV": -3.9, "upper_mark_eV": -1.0}, "Te 5s": {"electrons_per_atom": 1.9, "centre_eV": -10.6, "lower_mark_eV": -11.5, "upper_mark_eV": -8.0}, "Te 5p": {"electrons_per_atom": 5.2, "centre_eV": -1.91, "lower_mark_eV": -4.2, "upper_mark_eV": -0.7}}, "shares_within_0.3_eV_of_the_valence_band_top_percent": {"Te 5p": 87, "O 2p": 5, "Cd 4d": 3, "Ba 5d": 2, "Zn 3d": 1, "the rest": 3}, "shares_within_0.3_eV_of_the_conduction_band_bottom_percent": {"Te 5s": 18, "Te 5p": 8, "Ba 5d": 3, "O 2p": 3, "the rest": 67}, "shares_of_the_highest_filled_state_percent": {"Te 5p": 88, "O 2p": 5, "Cd 4d": 3, "Ba 5d": 1, "the rest": 2}, "shares_of_the_lowest_empty_state_percent": {"Te 5s": 20, "Te 5p": 4, "O 2p": 3, "Ba 5d": 3, "the rest": 70}}, "ground_state": {"method": "r²SCAN+rVV10", "program": "our DFT code", "energy_above_hull_meV_per_atom": 21, "magnetic_order": "none"}, "notes_on_the_results": {"notes": ["Energies are from the valence-band top, and states are counted down to −12 eV, or −17 for Ba 5p, Cd 4d, Zn 3d and Te 5s. A shell may have gaps between its marks, so its centre is a mean and needn't be a level. Weight in a distant band can pull a mark far out, and the centre too.", "The highest energy at which Ba 5p holds most of the states is −11.22 eV, and the next band begins 0.05 eV above that.", "The rest of the states lies in shells that aren't named, such as most elements' outer s, or in no orbital, as between the atoms. At the conduction-band bottom it is so large that the named shells are a poor description. Most metals' empty p shells aren't projected on, so their neighbours' counts and shares take in part of that weight."]}, "run_times": {"this_property": ["Our DFT code, r²SCAN+rVV10 single point with density of states, 2 runs (8 atoms, 147 k-points, 1,125-point k-mesh for the density of states): 14 s each on 16 vCPUs (AMD EPYC).", "Of these, the runs added for the analysis of the shells (methods run: r²SCAN+rVV10) used 3.7 vCPU-minutes.", "Of these, the runs added for the analysis of the band edges (methods run: r²SCAN+rVV10) used 3.7 vCPU-minutes.", "A calculation may also rest on runs that weren't added for it."]}}